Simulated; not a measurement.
{"step": "HfCl4* → HfCl3* + Cl*", "face": "HfSi(210)", "about": "Part of a network of reactions for the thermal atomic layer deposition of HfSi on itself. The slab was cut from the crystal at rev-vdW-DF2's lattice (a = 6.878, b = 3.778, c = 5.234 Å), and is 6.0 Å thick, with its lowest 42% of atoms held and Si outermost. In rev-vdW-DF2 it had the lowest surface energy of 39 endings of 9 low-index faces that aren't polar, each in its smallest cell, at chemical potentials midway between those of the film's equilibria with its two neighbouring solids. In rev-vdW-DF2's tests of this slab with Cl, CO and an adatom, a finer k-mesh than the energies' moved an energy of adsorption by up to 0.004 eV (0.2%), a wider cell (where the site was the same) by 0.009 eV (0.5%), and more held layers by 0.07 eV (4.1%), where the percentages are of those energies' mean size.", "method": "Plane-wave PAW DFT in our DFT code. rev-vdW-DF2 made the structures and vibrations, from starts that learned potentials proposed, and r²SCAN+rVV10, optB88-vdW and RPBE are single points on those structures. optB88-vdW is close kin to rev-vdW-DF2, so their agreement shows little, and RPBE has no dispersion, so it binds large fragments too weakly. A star marks what is adsorbed. Each fragment is alone in its cell on a clean face, where a film that grows is crowded and rough. Energies are electronic, with no zero-point energy unless they say so. The slab is Hf24Si24, with its lowest 20 atoms held, in a cell of 1.07 nm² by 22.5 Å, with a dipole correction. Its k-mesh is 2×2 shifted for structures and 3×3 for energies, which are extrapolated from a Gaussian smearing of 0.2 eV. Each energy had a search for lower electronic states. rev-vdW-DF2's also tested for a magnet, and the other methods have spin only where it found one. Wavenumbers are with the slab held still, so by the reduced mass the stretch of a bond to one of its atoms is too low, by up to about half where that atom is much the lighter. Reactants and products are each at their lowest found, and apart, from runs that aren't among those timed here. For a metal complex that any cycle doses, a whole silane, H2, O2, O3 and N2O, that is only among the forms in which it lands from the gas. Free molecules and solids were relaxed in rev-vdW-DF2 too, in cells and meshes of their own, and each method has one cutoff for them and the slab. Atoms count as bonded within 1.22 times the sum of their covalent radii plus 0.1 Å, and hollows of different stacking aren't told apart.", "search": "The learned potential PET-MAD began 18 scans and 40 guesses with the bonds half made, and refined the lowest, which it also tried at 24 other places. Another learned potential climbed from 32 copies of the lowest tops. DFT tried 3 of the lowest paths, and a lower one may exist. Moves between sites and conformers are taken to be faster than the step. One calculator jumped between all these structures, which is the likely cause of any warning on its trajectory's energy.", "known_errors": ["Against 15 barriers of small molecules on Ru, Rh, Ir and NiAl, derived from measurements (three are those of functionals that match molecular beams, one of them RPBE), the mean absolute error was 0.41 eV (46% of the mean size) in rev-vdW-DF2, 0.50 (55%) in r²SCAN+rVV10, 0.35 (39%) in optB88-vdW and 0.16 (18%) in RPBE. On average rev-vdW-DF2 put the 7 from the gas 0.56 eV (77%) too low, the 5 splittings on the surface 0.29 eV (31%) too low and the 3 recombinations 0.28 eV (22%) too high. In rev-vdW-DF2, 29 differences between them of over 0.2 eV (0.87 on average) were 58% off, and 86% had the right sign. So rev-vdW-DF2 missed our pass mark (0.2 eV and 25%, with differences under 50% off and 85% right in sign). RPBE met it. Trends between faces are barely tested. No measured case had a halogen, a precursor or a large ligand, or was on Mo or a silicide.", "In all 26 whole reactions that were checked against tabulated enthalpies (of metal halides, carbonyls and RuO₄), all four methods put the way from the gaseous precursor to the film too far uphill, by a mean 1.6 to 1.9 eV a molecule (47% to 57% of the mean size). Their spread doesn't show this error, and how it's shared among the steps is unknown.", "A random 162 steps were searched again on PET-MAD alone, about three times as hard and from another seed. In rev-vdW-DF2 its top was over 0.1 eV lower (about 14% of a typical barrier) in 24, and that much higher in 11. Only 10 of the lower ones were converged saddles that lead to the products, and those were at most 0.5 eV lower.", "As a test of the program alone, VASP made r²SCAN+rVV10 single points on the same structures for 1099 steps of smaller fragments without spin. Its barriers differed from our DFT code's by a mean 0.004 eV (0.6% of their mean size), and by at most 0.03."], "outcome": "The top is a saddle that was converged on DFT's forces, with a negative curvature along its mode. DFT relaxations from its two sides gave the structures before and after it. Those could stop at 0.05 eV/Å, so either may be a shelf and no true minimum.", "top_above_the_reactants_eV": {"rev-vdW-DF2": 0.4, "r²SCAN+rVV10": 0.42, "optB88-vdW": 0.38, "RPBE": 0.44, "range": "0.06 eV, 15% of their mean size (0.04 eV without RPBE)"}, "top_above_the_free_molecule_eV": {"rev-vdW-DF2": -2.3, "r²SCAN+rVV10": -2.45, "optB88-vdW": -2.33, "RPBE": -0.65, "range": "1.80 eV, 93% of their mean size (0.15 eV without RPBE)", "signs": "agree"}, "reaction_energy_eV": {"rev-vdW-DF2": 0.08, "r²SCAN+rVV10": 0.07, "optB88-vdW": 0.05, "RPBE": -0.21, "range": "0.29 eV, 283% of their mean size (0.03 eV without RPBE)", "signs": "differ, but only by RPBE's"}, "rates": {"about": "By transition-state theory, at kT/h over the highest in free energy of the top and the two sides, with no tunnelling, diffusion or count of equivalent paths. Where two fragments meet, a constant is per site, and is to be multiplied by both coverages. The adsorbate's atoms vibrate harmonically on a rigid slab, with imaginary modes and those under 50 cm⁻¹ raised to that, which understates the entropy of what is loosely bound.", "°C": [200, 300, 400], "forward": {"rev-vdW-DF2_zero_point_change_to_the_top_eV": -0.02, "rev-vdW-DF2_prefactor_over_the_top_at_300_°C_per_s": "3.4e+12", "log10_rate_constant_per_s": {"rev-vdW-DF2": [8.4, 9.2, 9.7], "r²SCAN+rVV10": [8.2, 9.0, 9.5], "optB88-vdW": [8.7, 9.4, 9.8], "RPBE": [8.0, 8.8, 9.4], "range": [0.7, 0.6, 0.4], "range_without_RPBE": [0.5, 0.4, 0.3]}}, "backward": {"rev-vdW-DF2_zero_point_change_to_the_top_eV": 0.0, "rev-vdW-DF2_prefactor_over_the_top_at_300_°C_per_s": "4.1e+11", "log10_rate_constant_per_s": {"rev-vdW-DF2": [8.3, 8.9, 9.3], "r²SCAN+rVV10": [7.9, 8.5, 9.0], "optB88-vdW": [8.1, 8.8, 9.2], "RPBE": [4.6, 5.9, 6.7], "range": [3.7, 3.0, 2.6], "range_without_RPBE": [0.4, 0.4, 0.3]}}, "from_the_gas": {"about": "Of an ideal gas that is trapped at every collision, and then either leaves or takes this step, on 15 sites a nm².", "collisions_per_site_and_s_at_10_Pa": [4500.0, 4100.0, 3800.0], "log10_chance_per_collision": {"rev-vdW-DF2": [0.0, 0.0, 0.0], "r²SCAN+rVV10": [0.0, 0.0, 0.0], "optB88-vdW": [0.0, 0.0, 0.0], "RPBE": [0.0, -0.2, -0.6], "range": [0.0, 0.2, 0.6], "range_without_RPBE": [0.0, 0.0, 0.0]}}}, "in_rev-vdW-DF2": {"apart": {"HfCl4*": "Hf to 3 Hf and 2 Si; Cl to 1 Hf (×3)", "HfCl3*": "Hf to 3 Hf and 2 Si; Cl to 1 Hf (×2)", "Cl*": "Cl to 1 Hf"}, "along_the_path": {"before": {"eV_against_the_top_on_the_structures_mesh": -0.04, "parting_Hf1–Cl2_Å": 2.68, "bonded": "Hf to 3 Hf and 2 Si; Cl to 1 Hf (×4)"}, "top": {"eV_against_the_top_on_the_structures_mesh": 0.0, "parting_Hf1–Cl2_Å": 3.12, "bonded": "Hf to 3 Hf and 2 Si; Cl to 1 Hf (×4)"}, "after": {"eV_against_the_top_on_the_structures_mesh": -0.3, "parting_Hf1–Cl2_Å": 4.49, "bonded": "Hf to 3 Hf and 2 Si; Cl to 1 Hf (×4)"}}, "at_the_top": {"bonds_to_the_slab_Å": {"Hf1–Si(s)": [2.57, 2.75], "Hf1–Hf(s)": [3.19, 3.54, 3.65], "Cl2–Hf(s)": [2.53], "Cl3–Hf(s)": [2.63], "Cl4–Hf(s)": [2.82], "Cl5–Hf(s)": [2.67]}, "own_bonds_Å": {"Hf1–Cl2": 3.12, "Hf1–Cl3": 2.49, "Hf1–Cl4": 2.42, "Hf1–Cl5": 2.5}, "bader_charge_e": -0.89, "bader_charges_e": {"Hf1": 1.79, "Cl2": -0.67, "Cl3": -0.67, "Cl4": -0.66, "Cl5": -0.68}, "work_function_eV": {"clean": 4.4, "with_it": 4.63}, "d_band_centre_of_the_bonded_atoms_when_clean_eV": 1.39, "largest_move_of_a_slab_atom_Å": 0.32, "wavenumbers_cm-1": "58i 58 67 72 87 100 120 140 155 175 189 228 257 271 295", "structure_Å": "Hf1 0.00 0.00 1.68; Cl2 -1.71 -2.56 2.19; Cl3 0.56 2.36 2.24; Cl4 -2.32 0.61 1.99; Cl5 2.12 -1.12 2.36; Si(s) 0.80 0.56 -0.89; Hf(s) -1.93 0.59 -0.80; Hf(s) 2.58 -1.47 -0.25; Hf(s) 0.22 3.09 -0.26; Si(s) -0.13 -1.61 -0.32; Hf(s) -2.54 -2.71 -0.19"}}, "run_times": ["a search for a fragment's poses with the learned potential PET-MAD (53 atoms): 531 s on 16 vCPUs (AMD EPYC).", "a search for a step's saddles with the learned potential PET-MAD (53 atoms): 645 s on 16 vCPUs (Intel Xeon).", "rev-vdW-DF2 search for a saddle and its ends in our DFT code, with the learned potential PET-MAD choosing the steps (53 atoms): 411 s on 16 vCPUs (AMD EPYC).", "rev-vdW-DF2 relaxation of a slab in our DFT code (48 atoms): 69 s on 16 vCPUs (Intel Xeon).", "rev-vdW-DF2 single point on a slab in our DFT code, with a search for lower electronic states, 3 runs (48 to 53 atoms): 25 to 402 s each on 16 vCPUs (Intel Xeon).", "r²SCAN+rVV10 single point on a slab in our DFT code, with a search for lower electronic states, 2 runs (48 to 53 atoms): 90 to 759 s each on 16 vCPUs (AMD EPYC, Intel Xeon).", "optB88-vdW single point on a slab in our DFT code, with a search for lower electronic states, 2 runs (48 to 53 atoms): 50 to 57 s each on 16 vCPUs (AMD EPYC, Intel Xeon).", "RPBE single point on a slab in our DFT code, with a search for lower electronic states, 2 runs (48 to 53 atoms): 24 to 57 s each on 16 vCPUs (AMD EPYC, Intel Xeon).", "searches for saddles and their ends with a learned potential, and not DFT (53 atoms): 26 s on one shared H100.", "rev-vdW-DF2 force constants of an adsorbate by finite differences in our DFT code (53 atoms): 975 s on 16 vCPUs (Intel Xeon)."]}